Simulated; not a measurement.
{"formula": "Cm2SeCl4", "space_group": "C2/c", "property": "refractive index and optical absorption", "method": {"name": "r²SCAN+rVV10 by independent particles, moved to HSE06's gap, without excitons, local fields, phonons or spin–orbit coupling", "program": "dft", "known_error": "We have no test on magnets, and in our tests on 54 other crystals with direct gaps over 1.2 eV, it missed the refractive index measured below the gap by 3% on average."}, "notes": ["In a magnet one shift for all transitions is crude, and those within an ion's own shell, which colour many such crystals, are missing. If p, d or f levels of Cm form a band edge, spin–orbit coupling mixes them, which can brighten a weak or forbidden transition, though not one that parity forbids, and can shrink the spread between polarisations. r²SCAN+rVV10 misplaces the f levels of Cm, so the transitions from or to them are unreliable.", "Spin–orbit coupling, which is left out, narrows the band gap by an estimated 0.34 eV, and may move the onsets by as much.", "The onsets share the error of HSE06's gap. We have no test on such magnets, and in our tests on four magnetic dioxides of actinides HSE06 missed the measured gap by 0.3 eV on average.", "The remaining notes are on the crystal's structure and ground state.", "Nearly all the compounds of Cm from which the hull is built are copies of like elements' compounds, so a missing competing phase is likelier than usual.", "The gap of a halide in r²SCAN+rVV10 is typically 25 to 35% too narrow, by our tests.", "With spin–orbit coupling a gap in r²SCAN+rVV10 is usually too narrow, so it needn't be nearer the real one than the gap without.", "r²SCAN+rVV10 can choose the wrong magnetic order, or give one to a crystal that really has none."], "structure": {"cell": {"a": 15.493, "b": 6.435, "c": 7.124, "beta": 97.36}, "sites": [["Cm", "8f", 0.1116, 0.2116, 0.0822], ["Se", "4e", 0, 0.9241, 0.25], ["Cl", "8f", 0.0892, 0.3993, 0.4208], ["Cl", "8f", 0.2218, 0.0739, 0.8245]], "relaxed_in": "r²SCAN+rVV10", "starting_structure": "a guess, made by putting other elements into another crystal's structure, with its cell estimated from like compounds, by learned potentials and a fit to DFT's volumes"}, "values": {"refractive_index_at_long_wavelengths": 2.1, "electronic_permittivity": 4.42, "refractive_index_at_589_nm": 2.16, "refractive_index_at_589_nm_by_polarisation": {"along b": 2.12, "at 11° from a": 2.15, "at 18° from c": 2.21}, "birefringence_at_long_wavelengths": 0.074, "birefringence_at_589_nm": 0.086, "abbe_number": 26, "onset_of_direct_absorption_at_1_per_μm_eV": 4.27, "onset_above_band_gap_eV": 0.1, "onset_of_direct_absorption_at_10_per_μm_eV": 4.41, "direct_absorption_at_589_nm_per_μm": 0, "efficiency_of_an_ideal_solar_cell_0.5_μm_thick_by_direct_absorption_percent": 0.0}, "ground_state": {"method": "r²SCAN+rVV10", "program": "dft", "energy_above_hull_meV_per_atom": 19, "magnetic_order": "antiferromagnetic"}, "notes_on_the_results": {"notes": ["Every transition is moved up by 1.42 eV, which makes the least direct gap 4.24 eV, as in HSE06. The band gap in HSE06 is 4.17 eV, and without phonons nothing is absorbed between the two.", "The transition across r²SCAN+rVV10's least direct gap, at Γ, is weak: its Kane energy 2|p|²/m is 0.02 eV, as a mean over polarisations. That is summed over the 2 transitions within about 0.03 eV of the lowest. The first transition at that point whose mean Kane energy is 1 eV or more lies 2.00 eV higher.", "Some polarisation reaches 1 per μm at 4.25 eV, and at 4.34 eV all of them do, a spread of 0.09 eV. The first polarisation lies at 3° from c and the last at 4° from a, 76° apart.", "Up to 11 eV, the mean ε₂, smoothed by 0.1 eV, has peaks of 2.3 at 5.0 eV and 6.2 at 8.5 eV."]}, "run_times": {"this_property": ["HSE06 single point with band energies (14 atoms, 30 k-points, bands at 6 k-points, spin-polarised): 8.6 min on 16 vCPUs (Intel Xeon).", "r²SCAN+rVV10 single point with independent-particle optics, 2 runs (14 atoms, 120 k-points, spin-polarised): 2.7 min (1 k-point for the optics, 77 empty bands) and 25 min (113 empty bands, k·p interpolation between the k-points) on 16 vCPUs (Intel Xeon).", "Together these used 9.7 vCPU-hours."]}}